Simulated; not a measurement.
{"formula": "Ba3LaAg4", "space_group": "P4/mmm", "property": "electric field gradients and quadrupole couplings", "method": {"name": "r²SCAN", "program": "dft", "known_error": "In our tests on 74 crystals, 83 quadrupole couplings of various elements lay typically 10% from the measured ones, and within 25% four times in five, though small ones can be far off."}, "notes": ["The gradients are for atoms at rest. Vzz is the tensor's principal value of largest size. A coupling is the size of eQVzz/h, for the isotope's tabulated quadrupole moment Q (Stone, IAEA, INDC(NDS)-0833, 2021). A site's number counts its element's sites in the structure's order."], "caution": "Some of these results are doubtful; see the notes after them.", "values": {"sites": {"Ba1": {"Vzz_1e21_V_per_m2": -1.84, "asymmetry": 0.0, "isotope": "137Ba", "quadrupole_coupling_size_MHz": 10.5, "highest_NQR_line_MHz": 5.26}, "Ba2": {"Vzz_1e21_V_per_m2": -3.23, "asymmetry": 0.0, "isotope": "137Ba", "quadrupole_coupling_size_MHz": 18.4, "highest_NQR_line_MHz": 9.2}, "La": {"Vzz_1e21_V_per_m2": 7.51, "asymmetry": 0.0, "Vzz_axis": "along c", "isotope": "139La", "quadrupole_coupling_size_MHz": 37.4, "highest_NQR_line_MHz": 8.02}, "Ag1": {"Vzz_1e21_V_per_m2": 1.37, "asymmetry": 0.0}, "Ag2": {"Vzz_1e21_V_per_m2": -4.27, "asymmetry": 0.0}}}, "structure": {"cell": {"a": 4.008, "c": 16.073}, "sites": [["Ba", "1a", 0, 0, 0], ["Ba", "2g", 0, 0, 0.2568], ["La", "1b", 0, 0, 0.5], ["Ag", "2h", 0.5, 0.5, 0.1265], ["Ag", "2h", 0.5, 0.5, 0.4013]], "relaxed_in": "r²SCAN", "starting_structure": "a calculated one from the Alexandria database"}, "ground_state": {"method": "r²SCAN", "program": "dft", "energy_above_hull_meV_per_atom": 35, "magnetic_order": "none"}, "notes_on_the_results": {"notes": ["At Ba1, Ba2, Ag1 and Ag2, a coarser mesh of k-points may change the gradient by up to a quarter, or by 0.04 × 10²¹ V/m² where it is small."]}, "run_times": {"this_property": ["r²SCAN single point with electric field gradients (8 atoms, 1,536 k-points): 18 s on 16 vCPUs (AMD EPYC).", "r²SCAN single point with electric field gradients (8 atoms, 726 k-points): 27 s on 4 vCPUs (AMD EPYC).", "Together these used 6.6 vCPU-minutes."]}}